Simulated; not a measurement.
{"formula": "BiIn2GaS6", "space_group": "P2_1/m", "property": "point defect", "of": {"defect": "V on Ga's site"}, "method": {"name": "HSE06 supercell at one k-point, with the atoms held where r²SCAN+rVV10 left them after a search in PBEsol, and corrected for its size", "program": "VASP 6.6.1, with our DFT code for the band gap and the permittivities, and pydefect 0.10.1 for the correction", "known_error": "Twelve levels of V to Ni in five semiconductors, none an oxide or halide, lay 0.2 eV too near the valence band on average and up to 0.75."}, "notes": ["Charges from +2 to −2 were calculated, in a supercell of 60 atoms whose images lie 11.2 Å apart. There, at one mean-value k-point, away from Γ, VASP relaxed 26 defect structures with PBEsol, and then, with r²SCAN+rVV10, the best at each charge that the defect held. A relaxation stops, often at its first step in the second functional, once it is predicted to gain under 4 meV more in the first or 8 meV in the second, and that gain is counted. One that runs out of steps may have up to 50 meV left. The size correction (after Kumagai and Oba) uses a static permittivity of 13 to 25 by axis.", "Where V has a partly filled d or f shell, its levels are less sure, since its structures and spins come from semilocal functionals, and a hybrid too can misplace such a shell.", "Only the nearest neighbours are listed, so longer bonds may be left out.", "The remaining notes are on the crystal's structure and ground state.", "Without spin–orbit coupling, the gap in r²SCAN+rVV10 of a compound of Pb, Bi or Po can be far wider than the real one, as it is in PbTe and Bi₂Te₃.", "With spin–orbit coupling a gap in r²SCAN+rVV10 is usually too narrow, so it needn't be nearer the real one than the gap without."], "caution": "Some of these results are doubtful; see the notes after them.", "values": {"host_band_gap_eV": 2.72, "stable_charges": [2, 1, 0, -1], "transition_levels": [{"charges": "+2/+1", "above_valence_band_eV": 0.52, "below_conduction_band_eV": 2.2}, {"charges": "+1/0", "above_valence_band_eV": 0.74, "below_conduction_band_eV": 1.98}, {"charges": "0/-1", "above_valence_band_eV": 2.31, "below_conduction_band_eV": 0.41}]}, "structure": {"cell": {"a": 11.186, "b": 3.8, "c": 12.283, "beta": 116.81}, "sites": [["Bi", "2e", 0.0936, 0.25, 0.388], ["In", "2e", 0.2401, 0.25, 0.7764], ["In", "2e", 0.4498, 0.25, 0.3563], ["Ga", "2e", 0.6666, 0.25, 0.9058], ["S", "2e", 0.0109, 0.25, 0.7803], ["S", "2e", 0.2381, 0.25, 0.1309], ["S", "2e", 0.4584, 0.25, 0.7336], ["S", "2e", 0.6418, 0.25, 0.0769], ["S", "2e", 0.656, 0.25, 0.5688], ["S", "2e", 0.8593, 0.25, 0.396]], "relaxed_in": "r²SCAN+rVV10", "starting_structure": "a calculated one from the Materials Project"}, "ground_state": {"method": "r²SCAN+rVV10", "program": "our DFT code", "energy_above_hull_meV_per_atom": 0, "magnetic_order": "none"}, "notes_on_the_results": {"notes": ["VASP then ran HSE06 on five of the defect's structures and on the perfect cell, with the atoms held. Those are the states that were stable in r²SCAN or might become so, with any other spin that lay lowest in PBEsol but that neither of the two could hold, and the hybrid hasn't tested any other charge. The valence-band top is the perfect cell's highest level, moved by r²SCAN's step from its k-point to the true top, and the gap of 2.7 eV is HSE06's by our DFT code. These values leave out spin–orbit coupling, which narrows the ground state's gap by 0.31 eV.", "As the Fermi level rises through the gap, the defect's charge goes from +2 to +1, then 0, then −1. (+2/+1) lies 0.52 eV above the valence-band top and 2.20 eV below the conduction-band bottom. (+1/0) lies 0.74 eV above the valence-band top and 1.98 eV below the conduction-band bottom. (0/−1) lies 2.31 eV above the valence-band top and 0.41 eV below the conduction-band bottom.", "Counting from the valence-band top, the study from r²SCAN+rVV10's energies, in the same gap, has (+2/+1) at 0.92 eV; (+1/0) at 1.09 eV; (0/−1) at 2.37 eV.", "At a charge of +2, it has 4 S at 2.12 to 2.20 Å, where Ga had 4 S at 2.24 to 2.34 Å. At a charge of +1, with one unpaired electron and 85% of the atoms' spin on one V, it has 4 S at 2.20 to 2.25 Å, where Ga had 4 S at 2.24 to 2.34 Å. At a charge of 0, with two unpaired electrons and 90% of the atoms' spin on one V, it has 4 S at 2.27 to 2.33 Å, where Ga had 4 S at 2.24 to 2.34 Å. At a charge of −1, with three unpaired electrons and 90% of the atoms' spin on one V, it has 4 S at 2.33 to 2.43 Å, where Ga had 4 S at 2.24 to 2.34 Å.", "In HSE06 some of the charge is in a band at a charge of −2, so that state is left out.", "The charge +1 is stable by only 0.11 eV, which is within this method's error, so it may not be stable at all. In such a compound of Bi, HSE06's gap may be too wide as well as too narrow, and the levels' depths err with it."]}, "run_times": {"this_property": ["Our DFT code, r²SCAN single point, 2 runs (20 atoms): 8 s (24 k-points) and 22 s (84 k-points) on 4 vCPUs (AMD EPYC 9R45).", "Our DFT code, r²SCAN single point with band energies, 5 runs (20 atoms): from 17 s (24 k-points, bands at 45 k-points) to 27 s (24 k-points, bands at 57 k-points) on 4 vCPUs, summing to 1.8 min.", "Our DFT code, HSE06 single point with band energies (20 atoms, 20 k-points, bands at 5 k-points): 2.4 min on 32 vCPUs (AMD EPYC).", "Our DFT code, r²SCAN DFPT Γ-point phonons, permittivity and Born charges with their ground state (20 atoms, 40 k-points, further k-points of its own for the field's response): 2.2 min on 16 vCPUs (Intel Xeon).", "pydefect, finite-size charge corrections, 28 runs: 2 to 3 s each on 4 vCPUs, summing to 71 s.", "Its runs, timed or not, include those on the perfect crystal, and the semilocal search for the defect's structures."]}}